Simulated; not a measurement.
{"formula": "Rb2SrI3Br", "space_group": "Immm", "property": "Bader charges", "method": {"name": "r²SCAN+rVV10, with Bader's analysis of the density", "program": "our DFT code", "known_error": "In our tests on over 100 crystals, our DFT code's and VASP's mean charges of an element differed by 0.01 e in the median, and by about 0.3 e at most, in perchlorates, where our DFT code's match a calculation with all the electrons."}, "notes": ["A Bader charge is not an oxidation state: in a salt it's usually smaller, and in an alloy it also counts how the atoms share the space.", "Our own script averages the atoms' charges, and gives any maximum of the density on a bond between two like atoms of a non-metal or metalloid to those atoms.", "The values leave out spin–orbit coupling.", "The remaining notes are on the crystal's structure and ground state.", "The gap of a halide in r²SCAN+rVV10 is typically 25 to 35% too narrow, by our tests.", "With spin–orbit coupling a gap in r²SCAN+rVV10 is usually too narrow, so it needn't be nearer the real one than the gap without."], "values": {"mean_charges_e": {"Rb": 0.87, "Sr": 1.53, "I": -0.81, "Br": -0.83}, "mean_basin_volumes_Å3": {"Rb": 33.9, "Sr": 18.7, "I": 62.4, "Br": 45.5}}, "structure": {"cell": {"a": 5.835, "b": 6.262, "c": 18.646}, "sites": [["Rb", "4i", 0, 0, 0.3633], ["Sr", "2a", 0, 0, 0], ["I", "2d", 0.5, 0, 0.5], ["I", "4i", 0, 0, 0.1727], ["Br", "2b", 0, 0.5, 0.5]], "relaxed_in": "r²SCAN+rVV10", "starting_structure": "a calculated one from the Alexandria database"}, "ground_state": {"method": "r²SCAN+rVV10", "program": "our DFT code", "energy_above_hull_meV_per_atom": 77, "magnetic_order": "none"}, "notes_on_the_results": {"notes": ["The basins leave out 6% of the cell, where the density is under 0.001 electrons per bohr³."]}, "run_times": {"this_property": ["Our DFT code, r²SCAN+rVV10 single point with Bader charges (7 atoms, 144 k-points): 34 s on 4 vCPUs (Intel Xeon)."]}}